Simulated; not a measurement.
{"formula": "AgGa2", "space_group": "P-3m1", "property": "Bader charges", "method": {"name": "r²SCAN, with Bader's analysis of the density", "program": "our DFT code", "known_error": "In our tests on over 100 crystals, our DFT code's and VASP's mean charges of an element differed by 0.01 e in the median, and by about 0.3 e at most, in perchlorates, where our DFT code's match a calculation with all the electrons."}, "notes": ["A Bader charge is not an oxidation state: in a salt it's usually smaller, and in an alloy it also counts how the atoms share the space.", "Our own script averages the atoms' charges, and gives any maximum of the density on a bond between two like atoms of a non-metal or metalloid to those atoms.", "Electrons between the atoms, as in an electride, count as an atom's unless the density has a maximum there."], "structure": {"cell": {"a": 3.064, "c": 6.335}, "sites": [["Ag", "1a", 0, 0, 0], ["Ga", "2d", "1/3", "2/3", 0.3342]], "relaxed_in": "r²SCAN", "starting_structure": "a calculated one from the Alexandria database"}, "values": {"mean_charges_e": {"Ag": -0.19, "Ga": 0.09}, "mean_basin_volumes_Å3": {"Ag": 18.3, "Ga": 16.6}}, "ground_state": {"method": "r²SCAN", "program": "our DFT code", "energy_above_hull_meV_per_atom": 53, "magnetic_order": "none"}, "notes_on_the_results": {"notes": ["The remaining notes are on the crystal's structure and ground state.", "The crystal's relaxation began in space group C2/m with 3 atoms in the primitive cell, and ended within 0.03 Å of the higher symmetry of space group P-3m1."]}, "run_times": {"this_property": ["Our DFT code, r²SCAN single point with Bader charges (3 atoms, 4,356 k-points): 8 s on 16 vCPUs (AMD EPYC)."]}}